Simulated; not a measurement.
{"formula": "LiGaS2", "space_group": "Pna2_1", "property": "an insulator's quasiparticle gap, as photoemission measures it", "method": {"name": "G₀W₀, starting from the crystal as relaxed in r²SCAN", "program": "dft", "settings": {"start": "HSE06"}, "as_run": ["G₀W₀ from HSE06, by the DFT code, on the structure that r²SCAN relaxed in the DFT code, with the screening's full dependence on frequency and without spin–orbit coupling or phonons."], "by_quantity": ["band gap, least direct gap: G₀W₀ from HSE06"], "in_general": "One step of many-body perturbation theory corrects a starting functional's band edges for screened exchange and correlation. Excitons, phonons and spin–orbit coupling, which usually lower absorption edges, are left out. Started from r²SCAN it averaged 0.1 eV above 24 simple solids' measured gaps, and started from HSE06 0.3, scattering by 0.2. From r²SCAN, shallow filled d levels left gaps too narrow, by 1.4 eV in CuCl and 0.5 in ZnO, probably partly because our basis is incomplete. The DFT code calculates the quasiparticle levels. Our own scripts extrapolate them in plane waves and k-points, interpolate the corrections onto the crystal's denser bands, and for heavy atoms may estimate spin–orbit coupling from its effect in r²SCAN."}, "notes": ["G₀W₀ from HSE06, by the DFT code, on the structure that r²SCAN relaxed in the DFT code, with the screening's full dependence on frequency and without spin–orbit coupling or phonons."], "values": {"band_gap_by_G₀W₀_from_HSE06_in_eV": 5.11, "least_direct_gap_by_G₀W₀_from_HSE06_in_eV": 5.11, "excess_of_the_least_direct_gap_over_the_band_gap_by_G₀W₀_from_HSE06_in_eV": 0}, "structure": {"cell": {"a": 6.532, "b": 7.87, "c": 6.244}, "sites": [["Li", "4a", 0.0854, 0.1224, 0], ["Ga", "4a", 0.0734, 0.626, 0.0037], ["S", "4a", 0.0663, 0.6163, 0.3699], ["S", "4a", 0.0944, 0.1363, 0.3892]], "relaxed_in": "r²SCAN", "starting_structure": "a measured one from the Crystallography Open Database"}, "notes_on_the_results": {"notes": ["Band gap by G₀W₀: 5.11 eV, direct, at Γ.", "In HSE06, G₀W₀'s two edge states lie 4.25 eV apart. With bare exact exchange in place of HSE06's exchange and correlation they would lie 10.6 eV apart, so screening takes back 5.5 eV. The quasiparticles' weights Z are 0.80 at the top and 0.82 at the bottom.", "Convergence: 16 k-points, with the screening and the empty bands cut off at 100 eV, give an unconverged 5.09 eV. Extrapolating the mesh, from 8 and 16 points, changes that by −0.01 eV. Extrapolating the basis, by runs with harder PAW files and cutoffs of up to 260 eV on a coarser mesh, from r²SCAN, and by a remainder that is fitted to higher cutoffs in small cells, changes it by +0.02 eV. The numerical error is about ±0.05 eV, mostly from the basis.", "Spin–orbit coupling changes r²SCAN's gap by under 0.02 eV."], "on_the_method": {"caveats": ["The numerical error is about ±0.05 eV, mostly from the basis."], "uncertainty_of_the_calculation": {"band gap": "0.05 eV"}}}, "run_times": {"this_calculation": ["G₀W₀@HSE06 quasiparticle energies with their ground state (16 atoms, 8 k-points, 785 bands, 100 eV screening cutoff): 67 s on 4 vCPUs (AMD EPYC).", "G₀W₀@HSE06 quasiparticle energies with their ground state (16 atoms, 16 k-points, 785 bands, 100 eV screening cutoff): 1.9 min on 16 vCPUs (Intel Xeon).", "G₀W₀@r²SCAN quasiparticle energies with their ground state, 3 runs (16 atoms, 2 k-points): from 7 s (785 bands, 100 eV screening cutoff) to 33 s (1,617 bands, 165 eV screening cutoff) on 4 vCPUs (AMD EPYC), summing to 58 s.", "G₀W₀@r²SCAN quasiparticle energies with their ground state (16 atoms, 2 k-points, 3,128 bands, 260 eV screening cutoff): 47 s on 16 vCPUs (AMD EPYC).", "r²SCAN single point with band energies (16 atoms, 36 k-points, bands at 2 k-points): 7 s on 4 vCPUs (AMD EPYC).", "r²SCAN+SOC single point with band energies (16 atoms, 36 k-points, with a search for the band edges over many further k-points): 31 s on 16 vCPUs (Intel Xeon).", "Together these used 61 vCPU-minutes."]}}